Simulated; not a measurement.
{"formula": "RbGd3F10", "space_group": "P6_3mc", "property": "Bader charges", "method": {"name": "r²SCAN, with Bader's analysis of the density", "program": "our DFT code", "known_error": "In our tests on over 100 crystals, our DFT code's and VASP's mean charges of an element differed by 0.01 e in the median, and by about 0.3 e at most, in perchlorates, where our DFT code's match a calculation with all the electrons."}, "notes": ["A Bader charge is not an oxidation state: in a salt it's usually smaller, and in an alloy it also counts how the atoms share the space.", "Our own script averages the atoms' charges, and gives any maximum of the density on a bond between two like atoms of a non-metal or metalloid to those atoms.", "The remaining notes are on the crystal's structure and ground state.", "The gap of a halide in r²SCAN is typically 25 to 35% too narrow, by our tests.", "r²SCAN can choose the wrong magnetic order, or give one to a crystal that really has none."], "caution": "The crystal's structure or ground state is in some doubt; see the notes after the results.", "structure": {"cell": {"a": 8.334, "c": 13.619}, "sites": [["Rb", "2a", 0, 0, 0], ["Rb", "2b", "1/3", "2/3", 0.2528], ["Gd", "6c", 0.1741, 0.8259, 0.7466], ["Gd", "6c", 0.4939, 0.5061, 0.507], ["F", "2b", "1/3", "2/3", 0.4617], ["F", "2b", "1/3", "2/3", 0.7956], ["F", "6c", 0.1103, 0.8897, 0.2133], ["F", "6c", 0.1842, 0.8158, 0.5709], ["F", "6c", 0.222, 0.778, 0.0442], ["F", "6c", 0.4807, 0.5193, 0.682], ["F", "12d", 0.0028, 0.3373, 0.8767]], "relaxed_in": "r²SCAN", "starting_structure": "a measured one from the Crystallography Open Database"}, "values": {"mean_charges_e": {"Rb": 0.92, "Gd": 2.36, "F": -0.8}, "mean_basin_volumes_Å3": {"Rb": 24.9, "Gd": 13.7, "F": 13.9}}, "ground_state": {"method": "r²SCAN", "program": "our DFT code", "energy_above_hull_meV_per_atom": 0, "magnetic_order": "antiferromagnetic", "kind_of_order_is_decided_in_this_method": false}, "notes_on_the_results": {"notes": ["The remaining notes are on the crystal's structure and ground state.", "The magnetic order is undecided, since the lowest states are too close to rank with confidence."]}, "run_times": {"this_property": ["Our DFT code, r²SCAN single point with Bader charges (56 atoms, 75 k-points, spin-polarised): 14 min on 16 vCPUs (Intel Xeon)."]}}